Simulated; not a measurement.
{"formula": "AuAlS2", "space_group": "Pccm", "property": "effective masses", "method": {"name": "r²SCAN+rVV10 without spin–orbit coupling or phonons, as the bare bands' conductivity masses, averaged over each edge's carriers at 300 K", "program": "The DFT code and BoltzTraP2 26.3.1", "known_error": "In our tests against HSE06 with spin–orbit coupling, r²SCAN's mean masses were 8% off for the electrons of 12 semiconductors and 13% off for the holes of nine, which were mostly too light."}, "notes": ["The layers lie in the bc plane.", "A carrier's mass is the harmonic mean over directions.", "The distance to the next band is the least at one k-point, among the states within 0.1 eV of the edge.", "Spin–orbit coupling on its heavy atoms can change the masses markedly.", "Coordinates of k are in the reciprocal axes of the conventional cell.", "The remaining notes are on the crystal's structure and ground state.", "The gap in r²SCAN+rVV10 is typically 20 to 30% too narrow, by our tests.", "With spin–orbit coupling a gap in r²SCAN+rVV10 is usually too narrow, so it needn't be nearer the real one than the gap without."], "caution": "The crystal's structure or ground state is in some doubt; see the notes after the results.", "values": {"electron_mass_mₑ": 0.39, "electron_masses_by_direction_mₑ": {"along c": 0.27, "along b": 0.33, "along a": 1.1}, "electron_mass_within_layers_mₑ": 0.3, "electron_density_of_states_mass_mₑ": 0.44, "effective_density_of_conduction_states_at_300_K_per_cm3": 7.2e+18, "conduction_bottom_at": "Γ", "distance_to_the_next_conduction_band_eV": 0.25, "hole_mass_mₑ": 0.33, "hole_masses_by_direction_mₑ": {"along c": 0.13, "along b": 0.79, "along a": 2.6}, "hole_mass_within_layers_mₑ": 0.23, "hole_density_of_states_mass_mₑ": 0.65, "effective_density_of_valence_states_at_300_K_per_cm3": 1.3e+19, "valence_top_at": "zone-boundary point k = (0.5, 0, 0)", "distance_to_the_next_valence_band_eV": 2.1}, "structure": {"cell": {"a": 4.531, "b": 6.5, "c": 5.992}, "sites": [["Au", "2a", 0, 0, 0], ["Al", "2g", 0, 0.5, 0.25], ["S", "4q", 0.2613, 0.3074, 0]], "relaxed_in": "r²SCAN+rVV10", "starting_structure": "a calculated one from the Alexandria database"}, "ground_state": {"method": "r²SCAN+rVV10", "program": "dft", "energy_above_hull_meV_per_atom": 65, "magnetic_order": "none"}, "notes_on_the_results": {"notes": ["The remaining notes are on the crystal's structure and ground state.", "The crystal's relaxation moved far from the starting structure.", "The crystal lies 65 meV per atom above another structure of this formula, one from OQMD in space group R-3m."]}, "run_times": {"this_property": ["r²SCAN+rVV10 single point with band energies (8 atoms, 48 k-points, bands at 63 k-points): 9 s on 4 vCPUs (Intel Xeon).", "r²SCAN+rVV10 single point with band energies, 5 runs (8 atoms, 48 k-points): from 7 s (bands at 256 k-points) to 8 s (bands at 320 k-points) on 16 vCPUs (AMD EPYC), summing to 38 s.", "BoltzTraP2, band interpolation and Boltzmann transport (8 atoms, 3 bands, 787 irreducible k-points): 28 s on 4 vCPUs (AMD EPYC).", "Together these used 13 vCPU-minutes."]}}